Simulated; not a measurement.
{"formula": "CsPbI3", "space_group": "Pnma", "property": "an insulator's quasiparticle gap, with spin–orbit coupling", "method": {"name": "G₀W₀ with spin–orbit coupling, starting from the crystal as relaxed in r²SCAN+rVV10", "program": "dft", "run_in": "G₀W₀ with spin–orbit coupling", "as_run": ["G₀W₀ from r²SCAN, by the DFT code, on the structure that r²SCAN+rVV10 relaxed in the DFT code, with the screening's full dependence on frequency and without phonons. Each band edge is then moved as spin–orbit coupling moves it in r²SCAN."], "by_quantity": ["band gap, least direct gap: G₀W₀ from r²SCAN, plus r²SCAN's shift by spin–orbit coupling"], "in_general": "One step of many-body perturbation theory corrects the band edges, usually r²SCAN's. With elements beyond Ni, each then moves as spin–orbit coupling moves it in r²SCAN. Excitons and phonons are left out. On 23 heavy-atom crystals it missed measured gaps by 0.2 eV on average and 0.9 at worst, mostly too wide. Beyond those, CsF's was 0.8 too narrow. Copper's filled d levels make gaps about 1 eV too narrow, probably partly because our basis is incomplete. The DFT code calculates the quasiparticle levels, and r²SCAN's with and without the coupling. Our own scripts extrapolate the first in plane waves and k-points, interpolate them onto the crystal's denser bands, and add the coupling's effect.", "caveats": ["No parameter was fitted to measurement, but r²SCAN is G₀W₀'s usual start here because it came nearest to measured gaps in tests, which may have included this crystal.", "Two forms have this group. This is the yellow one, and the black perovskite is calculated apart."]}, "notes": ["G₀W₀ from r²SCAN, by the DFT code, on the structure that r²SCAN+rVV10 relaxed in the DFT code, with the screening's full dependence on frequency and without phonons. Each band edge is then moved as spin–orbit coupling moves it in r²SCAN."], "structure": {"cell": {"a": 10.448, "b": 4.789, "c": 17.746}, "sites": [["Cs", "4c", 0.0836, 0.25, 0.1715], ["Pb", "4c", 0.3396, 0.25, 0.9391], ["I", "4c", 0.1999, 0.25, 0.7862], ["I", "4c", 0.3385, 0.25, 0.5022], ["I", "4c", 0.4669, 0.25, 0.1142]], "relaxed_in": "r²SCAN+rVV10", "starting_structure": "a measured one from the Crystallography Open Database"}, "values": {"band_gap_by_G₀W₀_plus_r²SCAN's_shift_by_spin–orbit_coupling_in_eV": 3.29, "least_direct_gap_by_G₀W₀_plus_r²SCAN's_shift_by_spin–orbit_coupling_in_eV": 3.33, "excess_of_the_least_direct_gap_over_the_band_gap_by_G₀W₀_plus_r²SCAN's_shift_by_spin–orbit_coupling_in_eV": 0.04}, "notes_on_the_results": {"notes": ["Band gap in G₀W₀, with spin–orbit coupling: 3.29 eV, indirect, from a point near k = (0, 0.15, 0) to a point near k = (0.39, 0, 0). The least direct gap is 3.33 eV, at a point near k = (0.38, 0, 0). Other k-points, in another valley or along a flat band, lie so near an edge in energy that whether the gap is direct is too close to tell. Taken at face value, the valence band is 0.04 eV lower at a point near k = (0.38, 0, 0) than at a point near k = (0, 0.15, 0). Here k is in the reciprocal axes of the conventional cell. Without the coupling the band gap is 3.99 eV. The steps and the error that follow are of that gap.", "In r²SCAN without rVV10, G₀W₀'s two edge states lie 2.86 eV apart. With bare exact exchange in place of r²SCAN's exchange and correlation they would lie 8.3 eV apart, so screening takes back 4.3 eV. The quasiparticles' weights Z are 0.79 at the top and 0.81 at the bottom.", "Convergence: 20 k-points, with the screening and the empty bands cut off at 100 eV, give an unconverged 3.85 eV. Extrapolating the mesh, from 8 and 20 points, changes that by 0.00 eV. Extrapolating the basis, by runs with harder PAW files and cutoffs of up to 260 eV on a coarser mesh, and by a remainder that is fitted to higher cutoffs in small cells, changes it by +0.14 eV. The numerical error is about ±0.06 eV, mostly from the basis."], "on_the_method": {"caveats": ["The numerical error is about ±0.06 eV, mostly from the basis."], "uncertainty_of_the_calculation": {"band gap": "0.06 eV"}}}, "run_times": {"this_calculation": ["G₀W₀@r²SCAN quasiparticle energies with their ground state, 3 runs (20 atoms): from 64 s (4 k-points, 2,164 bands, 100 eV screening cutoff) to 5.9 min (2 k-points, 2,333 bands, 105 eV screening cutoff) on 16 vCPUs (Intel Xeon), summing to 8.7 min.", "G₀W₀@r²SCAN quasiparticle energies with their ground state, 4 runs (20 atoms): from 61 s (8 k-points, 2,164 bands, 100 eV screening cutoff) to 8.8 min (2 k-points, 8,617 bands, 260 eV screening cutoff) on 60 vCPUs (AMD EPYC), summing to 17 min.", "r²SCAN+rVV10 single point with band energies, 2 runs (20 atoms, 12 k-points): 23 s (bands at 2 k-points) and 23 s (bands at 4 k-points) on 4 vCPUs (AMD EPYC).", "r²SCAN+rVV10 single point with band energies (20 atoms, 12 k-points, bands at 8 k-points): 17 s on 16 vCPUs (Intel Xeon).", "r²SCAN single point (20 atoms, 12 k-points): 16 s on 4 vCPUs (AMD EPYC).", "r²SCAN single point (20 atoms, 48 k-points): 11 s on 16 vCPUs (AMD EPYC).", "r²SCAN single point with band energies, 3 runs (20 atoms, 12 k-points): from 9 s (bands at 14 k-points) to 35 s (bands at 24 k-points) on 16 vCPUs, summing to 71 s.", "r²SCAN single point with band energies (20 atoms, 12 k-points, bands at 4 k-points): 20 s on 4 vCPUs (AMD EPYC).", "r²SCAN+SOC single point with band energies (20 atoms, 12 k-points, with a search for the band edges over many further k-points): 72 s on 16 vCPUs (Intel Xeon).", "Together these used 20 vCPU-hours."]}}